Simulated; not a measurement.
{"step": "CH2C(C)CH2* → CH2CC* + CH2*", "face": "θ-CuAl₂(001)", "about": "Part of a network of reactions for the thermal atomic layer deposition of CuAl2 on itself. The slab was cut from the crystal at rev-vdW-DF2's lattice (a = 6.044, c = 4.870 Å), and is 7.1 Å thick, with its lowest 55% of atoms held and Al outermost. In rev-vdW-DF2 it had the lowest surface energy of 29 endings of 9 low-index faces that aren't polar, each in its smallest cell, at chemical potentials midway between those of the film's equilibria with its two neighbouring solids. In rev-vdW-DF2's tests of this slab with Cl, CO and an adatom, a finer k-mesh than the energies' moved an energy of adsorption by up to 0.07 eV (5.8%), a wider cell (where the site was the same) by 0.02 eV (1.8%), and more held layers by 0.10 eV (8.0%), where the percentages are of those energies' mean size. The film is taken to be this form of the crystal, though it may grow in another, or be amorphous.", "method": "Plane-wave PAW DFT in our DFT code. rev-vdW-DF2 made the structures and vibrations, from starts that learned potentials proposed, and r²SCAN+rVV10, optB88-vdW and RPBE are single points on those structures. optB88-vdW is close kin to rev-vdW-DF2, so their agreement shows little, and RPBE has no dispersion, so it binds large fragments too weakly. A star marks what is adsorbed. Each fragment is alone in its cell on a clean face, where a film that grows is crowded and rough. Energies are electronic, with no zero-point energy unless they say so. The slab is Al64Cu24, with its lowest 48 atoms held, in a cell of 1.46 nm² by 25 Å, with a dipole correction. Its k-mesh is 3×3 for structures and 3×3 for energies, which are extrapolated from a Gaussian smearing of 0.2 eV. Each energy had a search for lower electronic states. rev-vdW-DF2's also tested for a magnet, and the other methods have spin only where it found one. Wavenumbers are with the slab held still, so by the reduced mass the stretch of a bond to one of its atoms is too low, by up to about half where that atom is much the lighter. Reactants and products are each at their lowest found, and apart, from runs that aren't among those timed here. Atoms count as bonded within 1.22 times the sum of their covalent radii plus 0.1 Å, and hollows of different stacking aren't told apart.", "search": "The learned potential PET-MAD began 18 scans and 40 guesses with the bonds half made, and refined the lowest, which it also tried at 24 other places. Another learned potential climbed from 32 copies of the lowest tops. DFT tried 1 of the lowest paths, and a lower one may exist. Moves between sites and conformers are taken to be faster than the step. One calculator jumped between all these structures, which is the likely cause of any warning on its trajectory's energy.", "known_errors": ["Against 15 barriers of small molecules on Ru, Rh, Ir and NiAl, derived from measurements (three are those of functionals that match molecular beams, one of them RPBE), the mean absolute error was 0.41 eV (46% of the mean size) in rev-vdW-DF2, 0.50 (55%) in r²SCAN+rVV10, 0.35 (39%) in optB88-vdW and 0.16 (18%) in RPBE. On average rev-vdW-DF2 put the 7 from the gas 0.56 eV (77%) too low, the 5 splittings on the surface 0.29 eV (31%) too low and the 3 recombinations 0.28 eV (22%) too high. In rev-vdW-DF2, 29 differences between them of over 0.2 eV (0.87 on average) were 58% off, and 86% had the right sign. So rev-vdW-DF2 missed our pass mark (0.2 eV and 25%, with differences under 50% off and 85% right in sign). RPBE met it. Trends between faces are barely tested. No measured case had a halogen, a precursor or a large ligand, or was on Mo or a silicide.", "A random 162 steps were searched again on PET-MAD alone, about three times as hard and from another seed. In rev-vdW-DF2 its top was over 0.1 eV lower (about 14% of a typical barrier) in 24, and that much higher in 11. Only 10 of the lower ones were converged saddles that lead to the products, and those were at most 0.5 eV lower.", "As a test of the program alone, VASP made r²SCAN+rVV10 single points on the same structures for 1099 steps of smaller fragments without spin. Its barriers differed from our DFT code's by a mean 0.004 eV (0.6% of their mean size), and by at most 0.03."], "outcome": "The top is a saddle that was converged on DFT's forces, with a negative curvature along its mode. DFT relaxations from its two sides gave the structures before and after it. Those could stop at 0.05 eV/Å, so either may be a shelf and no true minimum.", "top_above_the_reactants_eV": {"rev-vdW-DF2": 1.64, "r²SCAN+rVV10": 1.69, "optB88-vdW": 1.62, "RPBE": 1.67, "range": "0.07 eV, 4% of their mean size (0.07 eV without RPBE)"}, "reaction_energy_eV": {"rev-vdW-DF2": 0.15, "r²SCAN+rVV10": 0.02, "optB88-vdW": 0.06, "RPBE": 0.14, "range": "0.13 eV, of values near zero (0.13 eV without RPBE)", "signs": "too near zero to tell"}, "rates": {"about": "By transition-state theory, at kT/h over the highest in free energy of the top and the two sides, with no tunnelling, diffusion or count of equivalent paths. Where two fragments meet, a constant is per site, and is to be multiplied by both coverages. The adsorbate's atoms vibrate harmonically on a rigid slab, with imaginary modes and those under 50 cm⁻¹ raised to that, which understates the entropy of what is loosely bound.", "°C": [200, 300, 400], "forward": {"rev-vdW-DF2_zero_point_change_to_the_top_eV": -0.11, "rev-vdW-DF2_prefactor_over_the_top_at_300_°C_per_s": "1.3e+13", "log10_rate_constant_per_s": {"rev-vdW-DF2": [-3.3, -0.4, 1.7], "r²SCAN+rVV10": [-3.9, -0.8, 1.3], "optB88-vdW": [-3.2, -0.2, 1.8], "RPBE": [-3.6, -0.6, 1.5], "range": [0.7, 0.6, 0.5], "range_without_RPBE": [0.7, 0.6, 0.5]}}, "backward": {"rev-vdW-DF2_zero_point_change_to_the_top_eV": -0.01, "rev-vdW-DF2_prefactor_over_the_top_at_300_°C_per_s": "8.1e+12", "log10_rate_constant_per_s": {"rev-vdW-DF2": [-2.9, -0.1, 1.9], "r²SCAN+rVV10": [-4.8, -1.7, 0.5], "optB88-vdW": [-3.7, -0.8, 1.3], "RPBE": [-3.3, -0.4, 1.6], "range": [1.9, 1.6, 1.4], "range_without_RPBE": [1.9, 1.6, 1.4]}}}, "in_rev-vdW-DF2": {"apart": {"CH2C(C)CH2*": "C to 3 Al; C to 1 Al (×3)", "CH2*": "C to 2 Al", "CH2CC*": "C to 2 Al; C to 1 Al (×2)"}, "along_the_path": {"before": {"eV_against_the_top_on_the_structures_mesh": -1.64, "parting_C2–C6_Å": 1.44, "bonded": "C to 3 Al; C to 1 Al (×3)"}, "top": {"eV_against_the_top_on_the_structures_mesh": 0.0, "parting_C2–C6_Å": 2.22, "bonded": "C to 3 Al; C to 1 Al (×2); C to 2 Al"}, "after": {"eV_against_the_top_on_the_structures_mesh": -0.7, "parting_C2–C6_Å": 3.42, "bonded": "C to 3 Al; C to 1 Al (×2); C to 2 Al"}}, "at_the_top": {"bonds_to_the_slab_Å": {"C1–Al(s)": [2.04, 2.05, 2.16], "C2–Al(s)": [2.17], "C3–Al(s)": [2.12], "C6–Al(s)": [2.02, 2.21]}, "own_bonds_Å": {"C1–C2": 1.34, "C2–C3": 1.44, "C3–H4": 1.09, "C3–H5": 1.1, "C6–H7": 1.1, "C6–H8": 1.1}, "bader_charge_e": -3.2, "bader_charges_e": {"C1": -1.45, "C2": -0.31, "C3": -0.47, "H4": 0.03, "H5": 0.03, "C6": -1.05, "H7": 0.01, "H8": 0.02}, "work_function_eV": {"clean": 4.06, "with_it": 4.0}, "largest_move_of_a_slab_atom_Å": 0.72, "wavenumbers_cm-1": "346i 153 205 279 325 340 388 476 498 532 545 644 780 825 885 995 1046 1310 1392 1508 2946 2947 3032 3048", "structure_Å": "C1 0.00 0.00 1.29; C2 -1.14 -0.36 1.89; C3 -1.80 -1.58 2.24; H4 -2.70 -1.49 2.86; H5 -1.11 -2.34 2.64; C6 -2.80 1.11 1.79; H7 -2.51 1.87 2.54; H8 -3.45 0.36 2.25; Al(s) 0.83 -1.47 0.15; Al(s) 1.18 1.40 0.37; Al(s) -1.62 0.89 0.18; Al(s) -2.43 -2.26 0.33; Al(s) -4.25 1.77 0.26"}}, "doubts": ["Some of these results are doubtful; see the notes after them."], "notes_on_the_results": {"doubts": ["CH2C(C)CH2* moves an atom of the slab by 0.76 Å, so it doesn't simply lie on the face as that was cut.", "CH2CC* moves an atom of the slab by 0.77 Å, so it doesn't simply lie on the face as that was cut."]}, "run_times": ["a search for a fragment's poses with the learned potential PET-MAD (96 atoms): 450 s on 16 vCPUs (AMD EPYC).", "a search for a step's saddles with the learned potential PET-MAD (96 atoms): 664 s on 16 vCPUs (AMD EPYC).", "rev-vdW-DF2 search for a saddle and its ends in our DFT code, with the learned potential PET-MAD choosing the steps (96 atoms): 734 s on 16 vCPUs (AMD EPYC).", "rev-vdW-DF2 relaxation of a slab in our DFT code (88 atoms): 45 s on 16 vCPUs (AMD EPYC).", "rev-vdW-DF2 single point on a slab in our DFT code, with a search for lower electronic states, 3 runs (88 to 96 atoms): 29 to 243 s each on 16 vCPUs (AMD EPYC).", "r²SCAN+rVV10 single point on a slab in our DFT code, with a search for lower electronic states, 2 runs (88 to 96 atoms): 112 to 129 s each on 16 vCPUs (AMD EPYC).", "optB88-vdW single point on a slab in our DFT code, with a search for lower electronic states, 2 runs (88 to 96 atoms): 32 to 41 s each on 16 vCPUs (AMD EPYC).", "RPBE single point on a slab in our DFT code, with a search for lower electronic states, 2 runs (88 to 96 atoms): 34 to 49 s each on 16 vCPUs (AMD EPYC).", "searches for saddles and their ends with a learned potential, and not DFT (96 atoms): 28 s on one shared H100.", "rev-vdW-DF2 force constants of an adsorbate by finite differences in our DFT code, 2 runs (96 atoms): 421 to 555 s each on 16 vCPUs (AMD EPYC)."]}